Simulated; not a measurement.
{"formula": "LiSrSb", "space_group": "Pnma", "property": "dielectric response", "method": {"name": "r²SCAN perturbation theory for the field, and r²SCAN+rVV10 finite displacements for the vibrations, at 0 K", "program": "dft", "known_error": "In our tests against measurements, in r²SCAN, electronic permittivities of main-group and closed-shell compounds were typically 4% too high (65 crystals), and static ones under 20 were 4% off (85, mostly measured at room temperature)."}, "notes": ["In our tests on crystals that have gaps under 1.5 eV and no Pb or Bi, the electronic permittivity was up to 40% off.", "The indices and the reflectance, at normal incidence, hold well below the gap and above the vibrations, and the polarisability is by Clausius and Mossotti's relation. A single permittivity is a mean over directions, and the single index and the reflectance follow from the mean electronic permittivity. The principal indices are listed lowest first, and the birefringence is their spread.", "Tensors have x along a and y in the plane of a and b, and a Born tensor is that of the atom at its site's listed position, with a row for each direction of the field.", "The listed frequencies are harmonic, at Γ and transverse, with each degenerate set given once. Stability away from Γ wasn't calculated.", "The values leave out spin–orbit coupling.", "The remaining notes are on the crystal's structure and ground state.", "Without spin–orbit coupling, a narrow gap in r²SCAN+rVV10 of a compound of Sb, Te, Hg or Tl can be too wide as well as too narrow.", "With spin–orbit coupling a gap in r²SCAN+rVV10 is usually too narrow, so it needn't be nearer the real one than the gap without."], "caution": "Some of these results are doubtful; see the notes after them.", "values": {"static_permittivity": 16.2, "electronic_permittivity": 8.54, "ionic_permittivity": 7.67, "refractive_index": 2.92, "principal_refractive_indices": [2.903, 2.912, 2.95], "birefringence": 0.047, "reflectance_below_the_gap": 0.24, "electronic_polarisability_Å3_per_formula_unit": 13.9, "static_permittivity_tensor": [[17.6, 0, 0], [0, 14.7, 0], [0, 0, 16.4]], "electronic_permittivity_tensor": [[8.7, 0, 0], [0, 8.48, 0], [0, 0, 8.43]], "born_charges_e": [{"site": "Li", "mean": 0.87, "tensor": [[0.87, 0, 0.1], [0, 0.87, 0], [0.05, 0, 0.87]]}, {"site": "Sr", "mean": 2.3, "tensor": [[2.33, 0, 0.03], [0, 2.32, 0], [0.04, 0, 2.26]]}, {"site": "Sb", "mean": -3.17, "tensor": [[-3.2, 0, 0.04], [0, -3.19, 0], [-0.09, 0, -3.13]]}], "infrared_active_frequencies_cm-1": [85, 86, 106, 115, 119, 121, 141, 222, 243, 330, 335, 337], "permittivity_that_each_adds": [0.03, 0.66, 1.11, 1.76, 1.44, 1.85, 0.01, 0.37, 0.04, 0.18, 0.22, 0.0], "other_optical_frequencies_cm-1": [64, 80, 82, 89, 89, 96, 97, 97, 102, 107, 111, 115, 122, 128, 223, 231, 322, 329, 330, 334, 338], "highest_polar_longitudinal_frequency_cm-1": 349}, "structure": {"cell": {"a": 8.026, "b": 4.814, "c": 8.43}, "sites": [["Li", "4c", 0.1588, 0.25, 0.0757], ["Sr", "4c", 0.0033, 0.25, 0.7079], ["Sb", "4c", 0.2767, 0.25, 0.4067]], "relaxed_in": "r²SCAN+rVV10", "starting_structure": "a measured one from the Crystallography Open Database"}, "ground_state": {"method": "r²SCAN+rVV10", "program": "dft", "energy_above_hull_meV_per_atom": 0, "magnetic_order": "none"}, "notes_on_the_results": {"notes": ["The least direct gap is only 1.00 eV in r²SCAN+rVV10, whose gaps are usually too narrow, so the electronic permittivity and the figures that grow with it may be too large. In our tests r²SCAN's ε∞ was 7% above measurement in GaAs, but 29% in Cu₂O, whose band edge has d states.", "Of the 7.67 that the ions add to the mean permittivity, 1.85 comes from the vibration at 121 cm⁻¹ (kinetic energy 59% Sr and 41% Sb), 1.76 from that at 115 cm⁻¹ (50% Sb and 49% Sr) and 1.44 from that at 119 cm⁻¹ (67% Sb and 31% Sr). The lowest vibration that adds 0.1 or more is at 86 cm⁻¹ (88% Sb and 12% Sr), and adds 0.66. The polar vibrations' mean frequency, weighted by what each adds and taken over inverse squares, is 117 cm⁻¹.", "The lowest optical vibration's kinetic energy is 56% Sb and 40% Sr, and the highest one's 97% Li.", "The structure's symmetry forbids piezoelectricity."]}, "run_times": {"this_property": ["r²SCAN+rVV10 finite-difference Γ-point phonons with their ground state (12 atoms, 72 k-points): 3.3 min on 4 vCPUs (Intel Xeon 6975P-C).", "r²SCAN DFPT permittivity and Born charges with their ground state (12 atoms, 72 k-points, further k-points of its own for the field's response): 43 s on 16 vCPUs (AMD EPYC).", "Together these used 25 vCPU-minutes."]}}